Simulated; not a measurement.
{"formula": "Hf5CoZn4", "space_group": "P4/mmm", "property": "magnetocrystalline anisotropy and orbital moments", "method": {"name": "r²SCAN with spin–orbit coupling, in the projected form, by second variation, summed by tetrahedra", "program": "dft", "known_error": "On 20 ferromagnetic metals in our tests, given their measured structures and orders, it had the measured easy direction for 16 and the anisotropy constant within a factor of two for 10, but another order can reverse its sign. r²SCAN has no unique form for spins that can tilt. On 60 random magnets with small cells, in the DFT code but with smearing, older PAW data and coarser k-meshes, the spin–orbit part in its multicollinear form, which we trust less, differed from the projected form's by a median of 21%, and had the other sign for 6. In the projected form, second variation came within 10% of self-consistent runs for 56 of the 58 of those that had both."}, "notes": ["With so heavy an element, second variation can be a third off a self-consistent result.", "The anisotropy is for 0 K, and includes the dipolar energy. We haven't tested the orbital moments against measurements.", "An element's sites are numbered as they come in the structure.", "The remaining notes are on the crystal's structure and ground state.", "r²SCAN puts the magnetic metals Cr, Fe and Co too low in energy beside many of their compounds, so one that has been made can seem unstable, most of all where that element is among its competing phases.", "r²SCAN can give a metal moments that are too large, or that the real one lacks, and can choose the wrong order."], "caution": "The crystal's structure or ground state is in some doubt; see the notes after the results.", "structure": {"cell": {"a": 3.25, "c": 16.396}, "sites": [["Hf", "1a", 0, 0, 0], ["Hf", "2g", 0, 0, 0.2026], ["Hf", "2g", 0, 0, 0.4058], ["Co", "1d", 0.5, 0.5, 0.5], ["Zn", "2h", 0.5, 0.5, 0.1012], ["Zn", "2h", 0.5, 0.5, 0.3043]], "relaxed_in": "r²SCAN", "starting_structure": "a guess, made by putting other elements into a known structure and scaling its cell"}, "values": {"anisotropy_constant_MJ_per_m3": 0.66, "anisotropy_energy_meV_per_magnetic_atom": 0.71, "easy_axis": "c", "direction_is_clear_of_the_k_point_error": true, "spin_magnetisation_T": 0.09, "orbital_moments_μB": {"spins along c": {"Hf2": -0.008, "Co": 0.078}, "spins along a": {"Hf2": -0.004, "Co": 0.074}}}, "ground_state": {"method": "r²SCAN", "program": "dft", "energy_above_hull_meV_per_atom": 21, "magnetic_order": "ferromagnetic", "kind_of_order_is_decided_in_this_method": false}, "notes_on_the_results": {"notes": ["Spin–orbit coupling is added to the collinear state by second variation. In r²SCAN the spin moments within atomic spheres are Hf2 −0.04, Co 1.60 μB.", "The easy axis is c. Spins at right angles to it, along a, cost 0.71 meV per magnetic atom more, so K = 0.66 MJ/m³, to within about 0.04 from the k-points and how they are summed.", "In meV per magnetic atom, the energy along a less that along c is made of +0.76 from spin–orbit coupling in second variation with smearing, −0.03 from removing the smearing and −0.02 from the dipolar fields between the atoms (without a sample's shape). Half the change in each element's spin–orbit energy is Hf +0.82, Co +0.03, Zn −0.05. That splits what two elements cause together equally between them, and would add up to the first part if second order were exact.", "Orbital moments are means over a site's atoms, projected on orthogonalised (Löwdin) atomic orbitals, in second variation, and positive where parallel to the atom's spin.", "The anisotropy field 2|K|/M would be 18.1 T and the hardness 9.93, but no field, magnetic hardness or energy product is given as a value where μ₀M is under 0.2 T.", "The dipolar part is summed over the spin density of the run without spin–orbit coupling. It leaves out each atom's field on itself, taking an atom to be all the points that lie nearest to it.", "In its projected form, r²SCAN sees the spin density only along the direction that is being tested, so a tilt of the spins away from that direction has no exchange field.", "The finest k-mesh has 2,304 points. The directions' energies are summed on it by tetrahedra, which have no smearing but converge more slowly with the k-mesh. The density, the spin and orbital moments and the elements' shares have a Gaussian smearing of 0.1 eV. The PAW data and the cutoff, of 561 eV, are the defaults of the DFT code.", "The remaining notes are on the crystal's structure and ground state.", "The magnetic order is undecided, since the lowest states are too close to rank with confidence."]}, "run_times": {"this_property": ["r²SCAN single point (10 atoms, 288 k-points, spin-polarised): 48 s on 4 vCPUs (Intel Xeon).", "NumPy and SciPy, dipolar sum over the spin density: 7 s on 4 vCPUs (Intel Xeon).", "r²SCAN single point with force-theorem magnetic anisotropy, continued from the converged state (10 atoms, 288 k-points, 2,304-point k-mesh for the non-self-consistent bands, spin-polarised): 5.4 min on 4 vCPUs (Intel Xeon).", "Together these used 25 vCPU-minutes."]}}